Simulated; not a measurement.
{"material": "Pnnm Pd₂B(110) on R-3m MoB₂(01-12)", "family": "joints between two conductors", "design": {"substrate": "MoB2", "film": "Pd2B", "fit": 1}, "method": "One abrupt interface between two stoichiometric slabs in vacuum, at 0 K, with the film strained to the substrate. Indices are on the axes of each space group's standard setting. Each crystal was relaxed beforehand in r²SCAN+rVV10 in VASP. The learned potential PET-MAD ranked its faces and endings, and with D3 chose the arrangement, and but for magnetic metals and some other magnets set the film's thinning and inner displacements and each slab's far face, which DFT holds as they are. r²SCAN+rVV10 in our DFT code (PAW, 480 eV, dipole correction) relaxed up to 6 Å on each side of the interface, and the same atoms of each slab alone, for up to three pairs of endings. The values are those of the pair with the highest work of separation less the cost of its two cuts, which is the potential's less what the bare slabs gain in DFT.", "check_against_measurements": {"summary": "The works were compared with published values for 30 pairs. The 6 pairs of solid elements, whose values rest on estimated surface energies, were 0.27 J/m² off (root mean square), but the 24 of a metal on a carbide, nitride or boride, mostly measured as liquid drops and then raised by 28% (the median by which the solid metals' calculated surface energies exceed their liquids' measured surface tensions), were 1.3 J/m² too high on average, and their differences hardly beat predicting none (1.15 against 1.26 J/m²). The work functions of 41 faces, nearly all of elements, were 0.31 eV off, and 0.11 eV too low on average. Works between other compounds, and the distance, are unchecked. About a fifth of the library was added after this comparison: most of its magnets, ordered alloys and semimetals, every crystal of over 24 atoms, and those with Pr, Nd or a noble gas.", "properties": {"work of separation": {"bar": "missed, with an error in a change of 1.18 J/m², against a bar of 0.45 and 1.44 for predicting no change", "least_change_taken_as_resolved": "1.45 J/m²"}, "contact potential": {"bar": "missed, with an error in a change of 0.41 eV, against a bar of 0.30 and 0.82 for predicting no change", "least_change_taken_as_resolved": "0.45 eV"}}}, "warnings": ["Nothing tests how far the two crystals would react in time, or whether this interface could be grown. Other faces, endings or oxygen contents can give very different values."], "substrate": {"formula": "MoB2", "space_group": "R-3m", "lattice_lengths_A": [3.009, 3.009, 20.905], "face": "(01-12)", "cells_in_the_ending": 1, "outer_planes_before_relaxing": "Mo, B₂ at 0.5 Å, B₂ at 1.3 Å, Mo at 1.8 Å", "on_the_relaxed_bare_face": "each element's outermost atom lies at a depth of 0.0 Å for Mo and 0.2 Å for B", "bare_work_function_eV": 4.27}, "film": {"formula": "Pd2B", "space_group": "Pnnm", "lattice_lengths_A": [4.702, 5.133, 3.137], "face": "(110)", "cells_in_the_ending": 1, "outer_planes_before_relaxing": "Pd, Pd at 1.1 Å, B₂ at 1.4 Å, Pd at 1.7 Å", "on_the_relaxed_bare_face": "each element's outermost atom lies at a depth of 0.0 Å for Pd and 1.3 Å for B", "note": "The lattice lengths are the unstrained crystal's, and the bare levels the strained film's.", "bare_work_function_eV": 4.34}, "fit": "1 cell of Pd₂B(110) on 1 of MoB₂(01-12), with [001] along [2-1-10], in 21.6 Å² and 54 atoms; the film is strained by +3.2% and −4.1% in the plane and +1.0% along its normal", "values": {"work_of_separation_J_per_m2": 4.07, "shortest_distance_across_A": 2.18, "contact_potential_eV": 0.07}, "standard_errors": {}, "definitions": {"work_of_separation_J_per_m2": "The energy to part the interface into two relaxed slabs, with the film still strained.", "shortest_distance_across_A": "The shortest distance between an atom of the substrate and one of the film.", "contact_potential_eV": "The film's work function less the substrate's, on the bare faces that join."}, "search": ["the learned potential PET-MAD, with D3's dispersion, relaxed 32 placings, and has a work of separation of 4.06 J/m² for this one", "MoB₂ ends, before relaxing and in one cell of its face, in Mo, B₂ at 0.5 Å, B₂ at 1.3 Å, Mo at 1.8 Å", "Pd₂B ends, before relaxing and in one cell of its face, in Pd, Pd at 1.1 Å, B₂ at 1.4 Å, Pd at 1.7 Å"], "other_endings": [], "bonding": "shortest distance across 2.18 Å (Pd–B, the film's atom first); contacts within 1.17 times their covalent radii and 0.7 Å of both atoms' shortest: Pd–B 23.1 per nm² at 2.18–2.58 Å, B–Mo 4.6 per nm² at 2.33 Å, Pd–Mo 18.5 per nm² at 2.88–3.00 Å", "structure": {"cell_A": [[3.009, 0.0, 0.0], [0.0, 7.182, 0.0], [0.0, 0.0, 40.32]], "symbols": "Mo B B B B Mo Mo B B B B Mo Mo B B B B Mo Mo B B B B Mo Mo B B B B Mo Pd Pd B B Pd Pd Pd Pd B B Pd Pd Pd Pd B B Pd Pd Pd Pd B B Pd Pd", "substrate_atoms": 30, "positions_from_the_learned_potential_A": [[1.5, 2.58, 7.37], [3.01, 4.21, 7.63], [1.5, 0.44, 8.09], [3.01, 1.18, 8.35], [1.5, 4.58, 8.31], [0.0, 6.18, 8.99], [3.01, 3.13, 9.74], [1.5, 4.82, 10.15], [3.01, 0.98, 10.29], [1.5, 1.8, 10.95], [3.01, 5.08, 11.01], [1.51, 6.81, 11.47], [1.5, 3.75, 12.25], [3.01, 5.48, 12.71], [1.5, 1.61, 12.78], [0.0, 2.42, 13.47], [1.5, 5.74, 13.54], [3.01, 0.27, 14.01], [0.0, 4.4, 14.77], [1.5, 6.12, 15.25], [0.0, 2.23, 15.3], [1.5, 3.05, 15.96], [3.01, 6.39, 16.1], [1.51, 0.9, 16.52], [1.51, 5.04, 17.27], [3.01, 6.72, 17.88], [1.51, 2.84, 17.77], [3.01, 3.61, 18.25], [1.5, 6.99, 18.67], [0.0, 1.55, 18.98], [3.0, 0.78, 32.95], [1.5, 5.6, 31.95], [3.0, 4.19, 31.72], [1.5, 0.61, 31.62], [1.5, 2.8, 31.4], [3.01, 0.33, 30.18], [3.0, 4.69, 29.58], [1.5, 2.3, 28.52], [3.0, 0.87, 28.14], [1.5, 4.46, 28.16], [1.5, 6.62, 27.82], [3.0, 4.2, 26.74], [3.0, 1.42, 26.08], [1.5, 6.17, 25.06], [3.01, 4.74, 24.7], [1.5, 1.18, 24.68], [1.5, 3.33, 24.24], [3.01, 0.92, 23.27], [3.01, 5.32, 22.66], [1.5, 2.9, 21.21], [3.01, 1.47, 21.23], [1.51, 5.01, 21.3], [1.5, 0.01, 20.92], [0.0, 5.04, 19.83]], "relaxed_positions_A": [[1.5, 2.58, 7.37], [3.01, 4.21, 7.63], [1.5, 0.44, 8.09], [3.01, 1.18, 8.35], [1.5, 4.58, 8.31], [0.0, 6.18, 8.99], [3.01, 3.13, 9.74], [1.5, 4.82, 10.15], [3.01, 0.98, 10.29], [1.5, 1.8, 10.95], [3.01, 5.08, 11.01], [1.51, 6.81, 11.47], [1.5, 3.75, 12.25], [3.01, 5.48, 12.71], [1.5, 1.61, 12.78], [0.0, 2.42, 13.47], [1.5, 5.74, 13.54], [3.01, 0.27, 14.01], [-0.0, 4.41, 14.77], [1.5, 6.14, 15.24], [-0.0, 2.24, 15.3], [1.5, 3.05, 15.95], [3.01, 6.41, 16.1], [1.5, 0.93, 16.55], [1.5, 5.06, 17.26], [3.01, 6.77, 17.87], [1.5, 2.86, 17.81], [3.01, 3.63, 18.28], [1.5, 7.02, 18.71], [-0.0, 1.55, 19.0], [3.01, 0.78, 33.0], [1.5, 5.6, 32.0], [3.0, 4.19, 31.77], [1.5, 0.61, 31.67], [1.5, 2.8, 31.45], [3.01, 0.33, 30.23], [3.01, 4.69, 29.62], [1.5, 2.29, 28.57], [3.01, 0.87, 28.19], [1.5, 4.46, 28.2], [1.5, 6.62, 27.87], [3.01, 4.2, 26.79], [3.01, 1.42, 26.13], [1.5, 6.15, 25.09], [3.01, 4.71, 24.73], [1.5, 1.15, 24.74], [1.5, 3.29, 24.32], [3.01, 0.93, 23.32], [3.01, 5.29, 22.67], [1.5, 3.04, 21.12], [3.01, 1.6, 21.34], [1.5, 5.16, 21.29], [1.5, 0.13, 21.01], [-0.0, 5.21, 19.78]], "largest_force_eV_per_A": 0.029}, "run_times": ["structure search with the learned potential PET-MAD and D3 (54 atoms): 135 s on 16 vCPUs (AMD EPYC).", "r²SCAN+rVV10 relaxation of a slab in our DFT code, 3 runs (24 to 54 atoms): 22 to 79 s each on 16 vCPUs (AMD EPYC, Intel Xeon).", "r²SCAN+rVV10 single point of a slab in our DFT code, 3 runs (24 to 54 atoms): 18 to 110 s each on 16 vCPUs (AMD EPYC)."]}